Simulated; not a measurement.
{"series": "Ions by the loss of L from Ti(OMe)4L (L neutral), in the gas", "what_changes": "the ligand L", "about": "These values are gathered from the members' own records, and the series may have further members that aren't given here. A pair of members is compared in the methods that have both. The methods disagree on it if two put it in opposite orders, each by more than any stated margin, and it's otherwise too close to tell if one is within that margin. Signs are counted likewise. A percentage is null where the mean size is within the margin. Agreement between methods doesn't show that they're right.", "quantities": [{"quantity": "the threshold at 0 K of dissociative ionisation, in eV", "methods_and_checks": ["A threshold is the least energy that an electron has to bring for the parts at rest, with no barrier or resonance calculated, and a negative one means that the step gives out energy. Single points in PySCF, in a triple-zeta basis with diffuse functions (quadruple zeta for CCSD(T)), on ωB97X-D3(BJ) structures, with a shared spin–orbit shift and, unless the value is vertical, zero-point energy. A member may never have been made. Each ion has the lowest form that any start reached. Other isomers weren't searched for, and may lie lower. The check that follows covers only the members that are marked as within it. On 16 measured thresholds of dissociative ionisation (of halomethanes, three hydrides and three carbonyls), ωB97M-V is off by a mean of 0.25 eV (2.1%), which passes the limit of 3% that was set beforehand, as do its trends."], "members": [{"member": "e⁻ + Ti(OMe)4(AsH3) → Ti(OMe)4⁺ + AsH3 + 2 e⁻ (L = AsH3, arsine)", "ωB97M-V": 8.97, "PBE0-D3(BJ)": 8.8, "r²SCAN-D4": 8.66, "B2GP-PLYP-D3(BJ)": 8.98}, {"member": "e⁻ + Ti(OMe)4(NHMe2) → Ti(OMe)4⁺ + HNMe2 + 2 e⁻ (L = NHMe2, dimethylamine)", "ωB97M-V": 9.47, "PBE0-D3(BJ)": 9.23, "r²SCAN-D4": 9.16, "B2GP-PLYP-D3(BJ)": 9.46}, {"member": "e⁻ + Ti(OMe)4(OH2) → Ti(OMe)4⁺ + H2O + 2 e⁻ (L = OH2, aqua)", "ωB97M-V": 9.19, "PBE0-D3(BJ)": 8.97, "r²SCAN-D4": 8.91, "B2GP-PLYP-D3(BJ)": 9.15}, {"member": "e⁻ + Ti(OMe)4(OMe2) → Ti(OMe)4⁺ + Me2O + 2 e⁻ (L = OMe2, dimethyl ether)", "ωB97M-V": 9.23, "PBE0-D3(BJ)": 8.98, "r²SCAN-D4": 8.93, "B2GP-PLYP-D3(BJ)": 9.21}, {"member": "e⁻ + Ti(OMe)4(SMe2) → Ti(OMe)4⁺ + Me2S + 2 e⁻ (L = SMe2, dimethyl sulfide)", "ωB97M-V": 9.16, "PBE0-D3(BJ)": 9.0, "r²SCAN-D4": 8.89, "B2GP-PLYP-D3(BJ)": 9.21}], "agreement": {"margin": 0.05, "all methods": {"on_each_member's_sign": {"agree": 5, "disagree": 0}, "on_each_pair's_order": {"agree": 7, "disagree": 0, "too_close_to_tell": 3}}, "PBE0-D3(BJ) against ωB97M-V": {"on_each_member's_sign": {"agree": 5, "disagree": 0}, "on_each_pair's_order": {"agree": 7, "disagree": 0, "too_close_to_tell": 3}, "mean_difference": -0.208, "mean_absolute_difference_as_percent_of_the_mean_size": 2.3, "mean_absolute_difference_in_changes_between_members_as_percent_of_their_mean_size": 23.4}, "r²SCAN-D4 against ωB97M-V": {"on_each_member's_sign": {"agree": 5, "disagree": 0}, "on_each_pair's_order": {"agree": 7, "disagree": 0, "too_close_to_tell": 3}, "mean_difference": -0.294, "mean_absolute_difference_as_percent_of_the_mean_size": 3.2, "mean_absolute_difference_in_changes_between_members_as_percent_of_their_mean_size": 10.3}, "B2GP-PLYP-D3(BJ) against ωB97M-V": {"on_each_member's_sign": {"agree": 5, "disagree": 0}, "on_each_pair's_order": {"agree": 7, "disagree": 0, "too_close_to_tell": 3}, "mean_difference": -0.002, "mean_absolute_difference_as_percent_of_the_mean_size": 0.3, "mean_absolute_difference_in_changes_between_members_as_percent_of_their_mean_size": 19.6}}}, {"quantity": "the threshold at 0 K of dissociative attachment, with the electron on what remains, in eV", "methods_and_checks": ["A threshold is the least energy that an electron has to bring for the parts at rest, with no barrier or resonance calculated, and a negative one means that the step gives out energy. Single points in PySCF, in a triple-zeta basis with diffuse functions (quadruple zeta for CCSD(T)), on ωB97X-D3(BJ) structures, with a shared spin–orbit shift and, unless the value is vertical, zero-point energy. A member may never have been made. Each ion has the lowest form that any start reached. Other isomers weren't searched for, and may lie lower. Thresholds of attachment aren't checked against measurements."], "members": [{"member": "e⁻ + Ti(OMe)4(AsH3) → Ti(OMe)4⁻ + AsH3 (L = AsH3, arsine)", "ωB97M-V": -0.38, "PBE0-D3(BJ)": -0.2, "r²SCAN-D4": 0.06, "B2GP-PLYP-D3(BJ)": 0.0}, {"member": "e⁻ + Ti(OMe)4(NHMe2) → Ti(OMe)4⁻ + HNMe2 (L = NHMe2, dimethylamine)", "ωB97M-V": 0.12, "PBE0-D3(BJ)": 0.23, "r²SCAN-D4": 0.56, "B2GP-PLYP-D3(BJ)": 0.48}, {"member": "e⁻ + Ti(OMe)4(OH2) → Ti(OMe)4⁻ + H2O (L = OH2, aqua)", "ωB97M-V": -0.16, "PBE0-D3(BJ)": -0.03, "r²SCAN-D4": 0.31, "B2GP-PLYP-D3(BJ)": 0.17}, {"member": "e⁻ + Ti(OMe)4(OMe2) → Ti(OMe)4⁻ + Me2O (L = OMe2, dimethyl ether)", "ωB97M-V": -0.12, "PBE0-D3(BJ)": -0.03, "r²SCAN-D4": 0.33, "B2GP-PLYP-D3(BJ)": 0.24}, {"member": "e⁻ + Ti(OMe)4(SMe2) → Ti(OMe)4⁻ + Me2S (L = SMe2, dimethyl sulfide)", "ωB97M-V": -0.19, "PBE0-D3(BJ)": -0.01, "r²SCAN-D4": 0.29, "B2GP-PLYP-D3(BJ)": 0.23}], "agreement": {"margin": 0.05, "all methods": {"on_each_member's_sign": {"agree": 1, "disagree": 4}, "on_each_pair's_order": {"agree": 7, "disagree": 0, "too_close_to_tell": 3}}, "PBE0-D3(BJ) against ωB97M-V": {"on_each_member's_sign": {"agree": 2, "disagree": 0, "too_close_to_tell": 3}, "on_each_pair's_order": {"agree": 7, "disagree": 0, "too_close_to_tell": 3}, "mean_difference": 0.138, "mean_absolute_difference_as_percent_of_the_mean_size": 71.1, "mean_absolute_difference_in_changes_between_members_as_percent_of_their_mean_size": 23.4}, "r²SCAN-D4 against ωB97M-V": {"on_each_member's_sign": {"agree": 1, "disagree": 4}, "on_each_pair's_order": {"agree": 7, "disagree": 0, "too_close_to_tell": 3}, "mean_difference": 0.456, "mean_absolute_difference_as_percent_of_the_mean_size": 235.1, "mean_absolute_difference_in_changes_between_members_as_percent_of_their_mean_size": 10.3}, "B2GP-PLYP-D3(BJ) against ωB97M-V": {"on_each_member's_sign": {"agree": 1, "disagree": 3, "too_close_to_tell": 1}, "on_each_pair's_order": {"agree": 7, "disagree": 0, "too_close_to_tell": 3}, "mean_difference": 0.37, "mean_absolute_difference_as_percent_of_the_mean_size": 190.7, "mean_absolute_difference_in_changes_between_members_as_percent_of_their_mean_size": 18.7}}}]}